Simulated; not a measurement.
{"formula": "Mn6O5F7", "space_group": "C2", "property": "relaxed structure and formation energy", "method": {"name": "r²SCAN+U (U = 1.7 eV on Mn)", "program": "dft", "known_error": "On oxides and halides with a U in our tests, it missed measured formation enthalpies by 0.03 eV per atom and volumes by 1% on average. Its competing phases and elements may have used any of our builds. Put on one zero, their energies agreed within 0.13 meV per atom in nine of ten, but about one magnetic run in fifty ended in another state."}, "notes": ["A learned potential took the relaxation's first steps, and DFT finished it. No distortion of lower symmetry was looked for, except any that an order of spins or orbitals brings, so the crystal may be unstable against one.", "The hull is built from a list of measured and predicted phases of these elements, in the same method. Most of those were relaxed by a learned potential and then loosely by DFT, which in a few left the potential's cell as it was.", "The energies of the metals with a U, and of O₂, F₂ and Cl₂, each have a shift that is fitted to measured formation enthalpies.", "In our tests on fluorides of Cr and Co, the method favoured the metal's higher valence by about 0.2 eV per metal atom, which bears on the energy above the hull.", "The states at the Fermi level are averaged over about 0.1 eV.", "A label such as Mn1 counts that element's sites, in the structure's order.", "The formation energy is relative to Mn's fitted energy, O₂'s fitted energy and F₂'s fitted energy.", "r²SCAN+U can choose the wrong magnetic order, or give one to a crystal that really has none."], "caution": "Some of these results are doubtful; see the notes after them.", "values": {"formation_energy_eV_per_atom": -2.452, "energy_above_hull_meV_per_atom": 36, "band_gap_eV": 0.0, "states_at_fermi_level_per_eV_per_atom": 0.1, "unenhanced_sommerfeld_coefficient_mJ_per_K2_per_mol_of_atoms": 0.25, "density_g_per_cm3": 4.39, "volume_Å3_per_atom": 11.41, "magnetic_order": "antiferromagnetic", "kind_of_order_is_decided_in_this_method": false, "net_moment_μB_per_formula_unit": 0.0, "dimensions_of_bonding": 3, "is_polar": true, "nearest_neighbours_Å": {"Mn–O": 1.83, "Mn–F": 1.98}, "neighbours": {"Mn1": "1 O at 1.83 Å and 5 F (1 at 1.98, 2 at 2.03 and 2 at 2.05 Å) [MnOF₅ octahedron, angles 82 to 97°]", "Mn2": "4 O at 1.95 Å and 2 F at 2.27 Å [MnO₄F₂ octahedron, uneven bonds, angles 79 to 101°]", "Mn3": "2 O at 1.88 and 1.89 Å and 4 F at 2.01 to 2.08 Å [MnO₂F₄ octahedron, angles 81 to 98°]", "Mn4": "3 O (2 at 1.94 and 1 at 1.96 Å) and 3 F (1 at 2.10 and 2 at 2.20 Å) [MnO₃F₃ octahedron, uneven bonds, angles 74 to 106°]", "O1, O2 and O3": "3 Mn at 1.83 to 1.96 Å", "F1": "3 Mn (1 at 1.98 and 2 at 2.10 Å)", "F2 and F4": "3 Mn at 2.01 to 2.20 Å", "F3": "3 Mn (1 at 2.02, 1 at 2.03 and 1 at 2.27 Å, the nearest two 100° apart)"}, "shortest_distances_of_other_pairs_Å": {"Mn–Mn": 2.98}, "lowest_mixture_of_other_formulas": [{"formula": "MnF2", "space_group": "P4_2/mnm", "share_of_atoms": 0.583, "formation_energy_eV_per_atom": -2.953, "structure_is_from": "the Materials Project"}, {"formula": "MnO2", "space_group": "P4_2/mnm", "share_of_atoms": 0.417, "formation_energy_eV_per_atom": -1.836, "structure_is_from": "the Materials Project"}], "energy_above_that_mixture_meV_per_atom": 36}, "structure": {"cell": {"a": 9.378, "b": 6.255, "c": 7.793, "beta": 115.98}, "sites": [["Mn", "2a", 0, 0, 0], ["Mn", "2b", 0, 0.0297, 0.5], ["Mn", "4c", 0.1642, 0.5298, 0.665], ["Mn", "4c", 0.1761, 0.5305, 0.1758], ["O", "2a", 0, 0.7081, 0], ["O", "4c", 0.1625, 0.2289, 0.6627], ["O", "4c", 0.1627, 0.8314, 0.6636], ["F", "2a", 0, 0.3166, 0], ["F", "4c", 0.0612, 0.5262, 0.3692], ["F", "4c", 0.1061, 0.0272, 0.2881], ["F", "4c", 0.2302, 0.0215, 0.0379]], "relaxed_in": "r²SCAN+U (U = 1.7 eV on Mn)", "before_relaxation": {"source": "a calculated one from the Materials Project", "space_group": "C2", "cell": {"a": 9.549, "b": 6.37, "c": 7.91, "beta": 116.11}, "sites": [["Mn", "2a", 0, 0, 0], ["Mn", "2b", 0, 0.0291, 0.5], ["Mn", "4c", 0.1649, 0.5289, 0.6652], ["Mn", "4c", 0.1753, 0.529, 0.1749], ["O", "2a", 0, 0.7045, 0], ["O", "4c", 0.1628, 0.2273, 0.6628], ["O", "4c", 0.1638, 0.832, 0.6635], ["F", "2a", 0, 0.3191, 0], ["F", "4c", 0.0613, 0.5254, 0.3706], ["F", "4c", 0.1057, 0.0251, 0.2884], ["F", "4c", 0.2313, 0.0222, 0.0395]]}}, "notes_on_the_results": {"notes": ["Through its 1 to 4 O and 2 to 5 F, each Mn shares edges with 2 Mn, and corners with 8 Mn (Mn–O/F–Mn 124 to 135°).", "Another structure of this formula, one from the Materials Project in space group Amm2, lies 2 meV per atom above the crystal, which counts as a tie, and has nearly the same volume.", "The magnetic order is undecided, since the lowest states are too close to rank with confidence.", "Occupations of the d shells' natural orbitals, out of 1 for each spin, with U = 1.7 eV on Mn: Mn1, majority 1.00 × 2, 0.99 × 2, 0.58 and minority 0.18, 0.11, 0.07, 0.06, 0.03; Mn2, majority 1.00 × 2, 0.99, 0.97, 0.53 and minority 0.23, 0.09, 0.07, 0.06 × 2; Mn3, majority 1.00, 0.99 × 3, 0.52 and minority 0.21, 0.10, 0.08, 0.06, 0.03; Mn4, majority 1.00 × 2, 0.99, 0.97, 0.63 and minority 0.18, 0.09, 0.06, 0.05, 0.04.", "The electrons with a U may settle in several states, and this is the lowest that a search found in this cell.", "It has no gap, as the valence and conduction bands overlap, by at least 0.43 eV.", "The crystal comes out as a metal with its U, which suits insulators: a U favours moments, and an order of charges or orbitals that would open a gap can be missed."]}, "run_times": {"relaxation_and_ground_state": ["The learned potential PET-OMat, first guess at the structure, which DFT may not use (18 atoms): 13 s on 4 vCPUs (Intel Xeon).", "r²SCAN+U single point, 2 runs (18 atoms, 48 k-points, spin-polarised): 24 to 27 s each on 4 vCPUs (AMD EPYC).", "r²SCAN+U single point, 40 runs (spin-polarised): from 8 s (18 atoms, 84 k-points, light settings) to 87 s (36 atoms, 216 k-points) on 16 vCPUs (AMD EPYC), summing to 15 min.", "r²SCAN+U search for the lowest filling of the orbitals, 2 runs (spin-polarised, light settings): 37 s (18 atoms, 15 k-points) and 43 s (36 atoms, 9 k-points) on 4 vCPUs (AMD EPYC).", "r²SCAN+U relaxation, 8 runs (spin-polarised): from 38 s (18 atoms, 84 k-points, 10 steps) to 4.0 min (36 atoms, 216 k-points, 9 steps) on 16 vCPUs (AMD EPYC), summing to 12 min.", "r²SCAN+U single point with band energies, 2 runs (36 atoms, 216 k-points, spin-polarised): 82 s (bands at 46 k-points) and 3.5 min (bands at 180 k-points) on 16 vCPUs (AMD EPYC).", "Together these used 8.8 vCPU-hours."]}}